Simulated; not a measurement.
{"series": "Wet etching of Si(SiH₃)F₂–SiH₃, with 3 further water molecules", "what_changes": "the etchant", "about": "These values are gathered from the members' own records, and the series may have further members that aren't given here. A pair of members is compared in the methods that have both. The methods disagree on it if two put it in opposite orders, each by more than any stated margin, and it's otherwise too close to tell if one is within that margin. Signs are counted likewise. A percentage is null where the mean size is within the margin. Agreement between methods doesn't show that they're right.", "quantities": [{"quantity": "the free-energy barrier at 25 °C, in kJ/mol, as the largest rise from the separate reactants, their complex or an intermediate", "methods_and_checks": ["Each cluster is a free molecule, whose name gives the bond that breaks after a dash, or as atoms 1 and 2 of its SMILES, and one step's rate isn't a film's etch rate. The functionals' values are def2-TZVPD single points by PySCF 2.15.1, in SMD water unless another continuum is named, on B3LYP-D4's structures, which a learned potential proposed, and with B3LYP-D4's vibrations. Any CCSD(T) is Psi4 1.11's DLPNO, with MP2's correction to the basis limit and ωB97M-V's solvation. The separate reactants are the cluster alone, and the etchant with its waters, each at 1 mol/L but for water, which is pure. Every method's barrier is along the path whose top is the lowest found by ωB97M-V, though it may start from a minimum beside that path, and every method's highest free energy is on that same path, which needn't be the lowest by the other methods. These calculations missed their check against measurements. ωB97M-V's barriers are 13 kJ/mol (17%) off on average for molecules in water, and order 49 of 53 clearly different pairs rightly, but its differences are about as far off as the measured ones are large. Against films' etch rates it's 27 kJ/mol (30%) off for Si, Ge and their compounds, and 44 (54%) too low for metals' oxides. It orders only 24 of 35 clear pairs of films rightly, and wrongly makes nitride faster than silica in dilute HF, and Ge slower than Si in H₂O₂.", {"for": ["OH⁻", "H₃O⁺ (hydrolysis)", "water, helped by HF", "water, helped by F⁻", "water, helped by H₃PO₄", "water, helped by NH₃", "water, helped by ethylenediamine", "OH⁻ with N(CH₃)₄⁺"], "about": "Water's own path also runs in such a bath, so a barrier above water's doesn't mean that this etchant slows the step."}, {"for": ["H₃O⁺ (hydrolysis)"], "about": "H₃O⁺ has to stay beside the bond, and one of its own few waters attacks, so its barrier is probably higher than in a bath. "}, {"for": ["two HF", "HF with H₃O⁺", "F⁻ with NH₄⁺", "HF₂⁻ with NH₄⁺", "HF with HCl", "HF with acetic acid", "HCl", "OH⁻ with N(CH₃)₄⁺", "H₂O₂ with H₃O⁺, as an oxidant", "H₂O₂ with HF, as an oxidant", "H₂O₂ with F⁻, as an oxidant", "H₂O₂ with NH₃, as an oxidant", "H₂O₂ with HCl, as an oxidant", "peracetic acid with HF, as an oxidant", "H₂SO₅, as an oxidant"], "about": "The etchant's parts start together, and the cost of bringing them together from a dilute bath is left out."}, {"for": ["H₂O₂, as an oxidant", "HO₂⁻, as an oxidant", "peracetic acid, as an oxidant", "H₂O₂ with H₃O⁺, as an oxidant", "H₂O₂ with HF, as an oxidant", "H₂O₂ with F⁻, as an oxidant", "H₂O₂ with NH₃, as an oxidant", "H₂O₂ with HCl, as an oxidant", "peracetic acid with HF, as an oxidant", "H₂SO₅, as an oxidant"], "about": "In our oxidations by peroxides, ωB97M-V is on average 14 kJ/mol (about 12% of the barrier) above CCSD(T) at 100 highest saddles whose O–O is over 1.7 Å, by up to 49, but on average level with it at 292 shorter ones. So a barrier with a long O–O is probably too high, and its choice between two mechanisms with unlike O–O lengths is unreliable."}, {"for": ["H₂O₂, as an oxidant", "HO₂⁻, as an oxidant", "peracetic acid, as an oxidant", "H₂O₂ with H₃O⁺, as an oxidant", "H₂O₂ with HF, as an oxidant", "H₂O₂ with F⁻, as an oxidant", "H₂O₂ with NH₃, as an oxidant", "H₂O₂ with HCl, as an oxidant", "peracetic acid with HF, as an oxidant", "H₂SO₅, as an oxidant", "HOCl, as an oxidant", "ClO⁻, as an oxidant", "Cl₂, as an oxidant", "Br₂, as an oxidant"], "about": "The products' complex is the lowest oxidised form that was found, which may lie further steps beyond the last saddle."}, {"for": ["HOCl, as an oxidant", "ClO⁻, as an oxidant"], "about": "The search sought only the transfer of the oxidant's O, and not of its Cl, which may be much faster."}], "members": [{"member": "water", "note": "Associative.", "ωB97M-V": 79.3, "PBE0-D3(BJ)": 77.0, "r²SCAN-D4": 71.2, "LC-ωPBE-D3(BJ)": 90.7, "CCSD(T)": 96.7, "ωB97M-V in C-PCM": 94.1}, {"member": "OH⁻", "note": "Associative.", "ωB97M-V": 43.4, "PBE0-D3(BJ)": 41.2, "r²SCAN-D4": 40.4, "LC-ωPBE-D3(BJ)": 59.8, "CCSD(T)": 44.6, "ωB97M-V in C-PCM": 39.7}, {"member": "H₃O⁺ (hydrolysis)", "note": "Direct.", "PBE0-D3(BJ)": 152.2, "r²SCAN-D4": 146.8, "LC-ωPBE-D3(BJ)": 167.6, "CCSD(T)": 165.4, "ωB97M-V in C-PCM": 174.9}, {"member": "HF", "note": "Associative.", "ωB97M-V": 69.7, "PBE0-D3(BJ)": 78.1, "r²SCAN-D4": 65.5, "LC-ωPBE-D3(BJ)": 87.9, "CCSD(T)": 84.6, "ωB97M-V in C-PCM": 81.4}, {"member": "F⁻", "note": "Associative.", "ωB97M-V": 56.6, "PBE0-D3(BJ)": 59.9, "r²SCAN-D4": 54.7, "LC-ωPBE-D3(BJ)": 74.2, "CCSD(T)": 58.7, "ωB97M-V in C-PCM": 55.6}, {"member": "HF₂⁻", "note": "Associative. Its record lists a doubt.", "ωB97M-V": 63.3, "PBE0-D3(BJ)": 74.6, "r²SCAN-D4": 61.3, "LC-ωPBE-D3(BJ)": 94.0, "CCSD(T)": 85.3, "ωB97M-V in C-PCM": 70.3}, {"member": "two HF", "note": "Associative. Its zero leaves out the coming together of HF and HF from a dilute bath, whose free energy is +4 kJ/mol by ωB97M-V at 1 mol/L, from three waters round each. Its record lists a doubt.", "ωB97M-V": 89.6, "PBE0-D3(BJ)": 92.9, "r²SCAN-D4": 83.2, "LC-ωPBE-D3(BJ)": 107.8, "CCSD(T)": 104.1, "ωB97M-V in C-PCM": 106.0}, {"member": "H₂F₃⁻", "note": "Associative. Its record lists a doubt.", "ωB97M-V": 65.5, "PBE0-D3(BJ)": 72.1, "r²SCAN-D4": 66.2, "LC-ωPBE-D3(BJ)": 86.4, "CCSD(T)": 73.0, "ωB97M-V in C-PCM": 69.2}, {"member": "HF with H₃O⁺", "note": "Associative. Its zero leaves out the coming together of HF and H₃O⁺ from a dilute bath, whose free energy is +21 kJ/mol by ωB97M-V at 1 mol/L, from three waters round each.", "ωB97M-V": 107.1, "PBE0-D3(BJ)": 114.3, "r²SCAN-D4": 107.7, "LC-ωPBE-D3(BJ)": 125.5, "CCSD(T)": 119.3, "ωB97M-V in C-PCM": 141.4}, {"member": "F⁻ with NH₄⁺", "note": "Associative. Its zero leaves out the coming together of F⁻ and NH₄⁺ from a dilute bath, whose free energy is −6 kJ/mol by ωB97M-V at 1 mol/L, from three waters round each.", "ωB97M-V": 61.5, "PBE0-D3(BJ)": 73.1, "r²SCAN-D4": 63.8, "LC-ωPBE-D3(BJ)": 87.7, "CCSD(T)": 72.0, "ωB97M-V in C-PCM": 60.1}, {"member": "HF₂⁻ with NH₄⁺", "note": "Associative. Its zero leaves out the coming together of HF₂⁻ and NH₄⁺ from a dilute bath, whose free energy is +11 kJ/mol by ωB97M-V at 1 mol/L, from three waters round each. Its record lists a doubt.", "ωB97M-V": 62.5, "PBE0-D3(BJ)": 74.2, "r²SCAN-D4": 65.0, "LC-ωPBE-D3(BJ)": 85.4, "ωB97M-V in C-PCM": 69.3}, {"member": "HF with HCl", "note": "Associative. Its zero leaves out the coming together of Cl⁻, H₃O⁺ and HF from a dilute bath, whose free energy is +45 kJ/mol by ωB97M-V at 1 mol/L, from three waters round each.", "ωB97M-V": 104.9, "PBE0-D3(BJ)": 111.5, "r²SCAN-D4": 104.4, "LC-ωPBE-D3(BJ)": 123.1, "CCSD(T)": 112.8, "ωB97M-V in C-PCM": 129.6}, {"member": "HF with acetic acid", "note": "Associative. Its zero leaves out the coming together of C₂H₄O₂ and HF from a dilute bath, whose free energy is +5 kJ/mol by ωB97M-V at 1 mol/L, from three waters round each. Its record lists a doubt.", "ωB97M-V": 73.0, "PBE0-D3(BJ)": 79.5, "r²SCAN-D4": 69.9, "LC-ωPBE-D3(BJ)": 90.2, "ωB97M-V in C-PCM": 92.9}, {"member": "water, helped by HF", "note": "Associative.", "ωB97M-V": 95.5, "PBE0-D3(BJ)": 95.4, "r²SCAN-D4": 89.5, "LC-ωPBE-D3(BJ)": 109.9, "CCSD(T)": 111.1, "ωB97M-V in C-PCM": 113.5}, {"member": "water, helped by F⁻", "note": "Associative.", "ωB97M-V": 70.4, "PBE0-D3(BJ)": 70.2, "r²SCAN-D4": 64.1, "LC-ωPBE-D3(BJ)": 92.0, "CCSD(T)": 86.7, "ωB97M-V in C-PCM": 62.6}, {"member": "H₃PO₄", "note": "Associative. Its record lists a doubt.", "ωB97M-V": 96.8, "PBE0-D3(BJ)": 87.8, "r²SCAN-D4": 84.1, "LC-ωPBE-D3(BJ)": 103.0, "ωB97M-V in C-PCM": 103.1}, {"member": "water, helped by H₃PO₄", "note": "Associative.", "ωB97M-V": 85.2, "PBE0-D3(BJ)": 84.8, "r²SCAN-D4": 80.8, "LC-ωPBE-D3(BJ)": 98.8, "ωB97M-V in C-PCM": 89.8}, {"member": "HCl", "note": "Associative. Its zero leaves out the coming together of Cl⁻ and H₃O⁺ from a dilute bath, whose free energy is +22 kJ/mol by ωB97M-V at 1 mol/L, from three waters round each.", "ωB97M-V": 112.8, "PBE0-D3(BJ)": 119.8, "r²SCAN-D4": 115.9, "LC-ωPBE-D3(BJ)": 125.2, "CCSD(T)": 124.8, "ωB97M-V in C-PCM": 123.6}, {"member": "NH₃", "note": "Associative.", "ωB97M-V": 107.5, "PBE0-D3(BJ)": 106.4, "r²SCAN-D4": 105.5, "LC-ωPBE-D3(BJ)": 121.1, "CCSD(T)": 109.7, "ωB97M-V in C-PCM": 110.0}, {"member": "water, helped by NH₃", "note": "Associative.", "ωB97M-V": 45.5, "PBE0-D3(BJ)": 44.7, "r²SCAN-D4": 47.5, "LC-ωPBE-D3(BJ)": 61.7, "CCSD(T)": 47.6, "ωB97M-V in C-PCM": 43.3}, {"member": "water, helped by ethylenediamine", "note": "Associative.", "ωB97M-V": 40.1, "PBE0-D3(BJ)": 34.0, "r²SCAN-D4": 35.4, "LC-ωPBE-D3(BJ)": 49.2, "ωB97M-V in C-PCM": 41.7}, {"member": "OH⁻ with N(CH₃)₄⁺", "note": "Associative. Its zero leaves out the coming together of C₄H₁₂N⁺ and OH⁻ from a dilute bath, whose free energy is +6 kJ/mol by ωB97M-V at 1 mol/L, from three waters round each.", "ωB97M-V": 41.2, "PBE0-D3(BJ)": 42.1, "r²SCAN-D4": 43.8, "LC-ωPBE-D3(BJ)": 56.3, "ωB97M-V in C-PCM": 36.4}, {"member": "HO₂⁻, keeping its O–O bond", "note": "Associative. Its record lists a doubt.", "ωB97M-V": 60.8, "PBE0-D3(BJ)": 60.0, "r²SCAN-D4": 55.8, "LC-ωPBE-D3(BJ)": 69.1, "CCSD(T)": 65.6, "ωB97M-V in C-PCM": 64.6}, {"member": "H₂O₂, as an oxidant", "note": "Oxidation in several steps.", "ωB97M-V": 64.1, "PBE0-D3(BJ)": 53.1, "r²SCAN-D4": 26.1, "LC-ωPBE-D3(BJ)": 79.6, "CCSD(T)": 70.3, "ωB97M-V in C-PCM": 75.2}, {"member": "HO₂⁻, as an oxidant", "note": "Oxidation in several steps. Its record lists a doubt.", "ωB97M-V": 31.6, "PBE0-D3(BJ)": 40.7, "r²SCAN-D4": 32.9, "LC-ωPBE-D3(BJ)": 44.4, "CCSD(T)": 41.0, "ωB97M-V in C-PCM": 31.9}, {"member": "peracetic acid, as an oxidant", "note": "Oxidation in several steps.", "ωB97M-V": 58.2, "PBE0-D3(BJ)": 45.7, "r²SCAN-D4": 28.0, "LC-ωPBE-D3(BJ)": 74.0, "CCSD(T)": 60.0, "ωB97M-V in C-PCM": 72.2}, {"member": "H₂O₂ with H₃O⁺, as an oxidant", "note": "Oxidation in several steps. Its zero leaves out the coming together of H₂O₂ and H₃O⁺ from a dilute bath, whose free energy is +17 kJ/mol by ωB97M-V at 1 mol/L, from three waters round each.", "ωB97M-V": 90.2, "PBE0-D3(BJ)": 77.6, "r²SCAN-D4": 48.5, "LC-ωPBE-D3(BJ)": 102.5, "ωB97M-V in C-PCM": 113.4}, {"member": "H₂O₂ with HF, as an oxidant", "note": "Oxidation in several steps. Its zero leaves out the coming together of HF and H₂O₂ from a dilute bath, whose free energy is +10 kJ/mol by ωB97M-V at 1 mol/L, from three waters round each.", "ωB97M-V": 69.0, "PBE0-D3(BJ)": 55.4, "r²SCAN-D4": 28.2, "LC-ωPBE-D3(BJ)": 83.8, "ωB97M-V in C-PCM": 79.8}, {"member": "H₂O₂ with F⁻, as an oxidant", "note": "Oxidation in several steps. Its zero leaves out the coming together of F⁻ and H₂O₂ from a dilute bath, whose free energy is −6 kJ/mol by ωB97M-V at 1 mol/L, from three waters round each.", "ωB97M-V": 54.5, "PBE0-D3(BJ)": 40.2, "r²SCAN-D4": 31.1, "LC-ωPBE-D3(BJ)": 76.6, "CCSD(T)": 53.0, "ωB97M-V in C-PCM": 49.9}, {"member": "H₂O₂ with NH₃, as an oxidant", "note": "Oxidation in several steps. Its zero leaves out the coming together of NH₃ and H₂O₂ from a dilute bath, whose free energy is +3 kJ/mol by ωB97M-V at 1 mol/L, from three waters round each.", "ωB97M-V": 33.6, "PBE0-D3(BJ)": 24.7, "r²SCAN-D4": 20.7, "LC-ωPBE-D3(BJ)": 50.0, "ωB97M-V in C-PCM": 34.5}, {"member": "H₂O₂ with HCl, as an oxidant", "note": "Oxidation in several steps. Its zero leaves out the coming together of Cl⁻, H₃O⁺ and H₂O₂ from a dilute bath, whose free energy is +42 kJ/mol by ωB97M-V at 1 mol/L, from three waters round each.", "ωB97M-V": 77.0, "PBE0-D3(BJ)": 70.5, "r²SCAN-D4": 42.3, "LC-ωPBE-D3(BJ)": 92.7, "ωB97M-V in C-PCM": 88.0}, {"member": "peracetic acid with HF, as an oxidant", "note": "Oxidation in several steps. Its zero leaves out the coming together of C₂H₄O₃ and HF from a dilute bath, whose free energy is +7 kJ/mol by ωB97M-V at 1 mol/L, from three waters round each.", "ωB97M-V": 58.0, "PBE0-D3(BJ)": 49.6, "r²SCAN-D4": 29.4, "LC-ωPBE-D3(BJ)": 71.5, "ωB97M-V in C-PCM": 68.4}, {"member": "H₂SO₅, as an oxidant", "note": "Oxidation in several steps. Its zero leaves out the coming together of HSO₅⁻ and H₃O⁺ from a dilute bath, whose free energy is +20 kJ/mol by ωB97M-V at 1 mol/L, from three waters round each. Its record lists a doubt.", "ωB97M-V": 76.3, "PBE0-D3(BJ)": 67.7, "LC-ωPBE-D3(BJ)": 89.6, "ωB97M-V in C-PCM": 95.3}, {"member": "HOCl, as an oxidant", "note": "Oxidation in several steps.", "ωB97M-V": 63.3, "PBE0-D3(BJ)": 48.4, "r²SCAN-D4": 24.2, "LC-ωPBE-D3(BJ)": 80.7, "CCSD(T)": 68.0, "ωB97M-V in C-PCM": 77.6}, {"member": "ClO⁻, as an oxidant", "note": "Oxidation in several steps. Its record lists a doubt.", "ωB97M-V": 44.1, "PBE0-D3(BJ)": 41.0, "r²SCAN-D4": 40.9, "CCSD(T)": 41.0, "ωB97M-V in C-PCM": 45.2}, {"member": "Cl₂, as an oxidant", "note": "Oxidation in several steps.", "ωB97M-V": 64.7, "CCSD(T)": 81.1, "ωB97M-V in C-PCM": 77.6}, {"member": "Br₂, as an oxidant", "note": "Oxidation in one step.", "ωB97M-V": 76.9, "PBE0-D3(BJ)": 72.7, "r²SCAN-D4": 63.5, "LC-ωPBE-D3(BJ)": 80.3, "ωB97M-V in C-PCM": 77.9}]}, {"quantity": "the path's highest free energy above the separate reactants at 25 °C, in kJ/mol", "methods_and_checks": ["Each cluster is a free molecule, whose name gives the bond that breaks after a dash, or as atoms 1 and 2 of its SMILES, and one step's rate isn't a film's etch rate. The functionals' values are def2-TZVPD single points by PySCF 2.15.1, in SMD water unless another continuum is named, on B3LYP-D4's structures, which a learned potential proposed, and with B3LYP-D4's vibrations. Any CCSD(T) is Psi4 1.11's DLPNO, with MP2's correction to the basis limit and ωB97M-V's solvation. The separate reactants are the cluster alone, and the etchant with its waters, each at 1 mol/L but for water, which is pure. Every method's barrier is along the path whose top is the lowest found by ωB97M-V, though it may start from a minimum beside that path, and every method's highest free energy is on that same path, which needn't be the lowest by the other methods. These calculations missed their check against measurements. ωB97M-V's barriers are 13 kJ/mol (17%) off on average for molecules in water, and order 49 of 53 clearly different pairs rightly, but its differences are about as far off as the measured ones are large. Against films' etch rates it's 27 kJ/mol (30%) off for Si, Ge and their compounds, and 44 (54%) too low for metals' oxides. It orders only 24 of 35 clear pairs of films rightly, and wrongly makes nitride faster than silica in dilute HF, and Ge slower than Si in H₂O₂.", {"for": ["OH⁻", "H₃O⁺ (hydrolysis)", "water, helped by HF", "water, helped by F⁻", "water, helped by H₃PO₄", "water, helped by NH₃", "water, helped by ethylenediamine", "OH⁻ with N(CH₃)₄⁺"], "about": "Water's own path also runs in such a bath, so a barrier above water's doesn't mean that this etchant slows the step."}, {"for": ["H₃O⁺ (hydrolysis)"], "about": "H₃O⁺ has to stay beside the bond, and one of its own few waters attacks, so its barrier is probably higher than in a bath. "}, {"for": ["two HF", "HF with H₃O⁺", "F⁻ with NH₄⁺", "HF₂⁻ with NH₄⁺", "HF with HCl", "HF with acetic acid", "HCl", "OH⁻ with N(CH₃)₄⁺", "H₂O₂ with H₃O⁺, as an oxidant", "H₂O₂ with HF, as an oxidant", "H₂O₂ with F⁻, as an oxidant", "H₂O₂ with NH₃, as an oxidant", "H₂O₂ with HCl, as an oxidant", "peracetic acid with HF, as an oxidant", "H₂SO₅, as an oxidant"], "about": "The etchant's parts start together, and the cost of bringing them together from a dilute bath is left out."}, {"for": ["H₂O₂, as an oxidant", "HO₂⁻, as an oxidant", "peracetic acid, as an oxidant", "H₂O₂ with H₃O⁺, as an oxidant", "H₂O₂ with HF, as an oxidant", "H₂O₂ with F⁻, as an oxidant", "H₂O₂ with NH₃, as an oxidant", "H₂O₂ with HCl, as an oxidant", "peracetic acid with HF, as an oxidant", "H₂SO₅, as an oxidant"], "about": "In our oxidations by peroxides, ωB97M-V is on average 14 kJ/mol (about 12% of the barrier) above CCSD(T) at 100 highest saddles whose O–O is over 1.7 Å, by up to 49, but on average level with it at 292 shorter ones. So a barrier with a long O–O is probably too high, and its choice between two mechanisms with unlike O–O lengths is unreliable."}, {"for": ["H₂O₂, as an oxidant", "HO₂⁻, as an oxidant", "peracetic acid, as an oxidant", "H₂O₂ with H₃O⁺, as an oxidant", "H₂O₂ with HF, as an oxidant", "H₂O₂ with F⁻, as an oxidant", "H₂O₂ with NH₃, as an oxidant", "H₂O₂ with HCl, as an oxidant", "peracetic acid with HF, as an oxidant", "H₂SO₅, as an oxidant", "HOCl, as an oxidant", "ClO⁻, as an oxidant", "Cl₂, as an oxidant", "Br₂, as an oxidant"], "about": "The products' complex is the lowest oxidised form that was found, which may lie further steps beyond the last saddle."}, {"for": ["HOCl, as an oxidant", "ClO⁻, as an oxidant"], "about": "The search sought only the transfer of the oxidant's O, and not of its Cl, which may be much faster."}], "members": [{"member": "water", "ωB97M-V": 79.3, "PBE0-D3(BJ)": 77.0, "r²SCAN-D4": 71.2, "LC-ωPBE-D3(BJ)": 90.7, "CCSD(T)": 96.7, "ωB97M-V in C-PCM": 94.1}, {"member": "OH⁻", "ωB97M-V": 31.5, "PBE0-D3(BJ)": 37.3, "r²SCAN-D4": 28.7, "LC-ωPBE-D3(BJ)": 35.5, "CCSD(T)": 40.5, "ωB97M-V in C-PCM": 31.9}, {"member": "H₃O⁺ (hydrolysis)", "PBE0-D3(BJ)": 152.2, "r²SCAN-D4": 146.8, "LC-ωPBE-D3(BJ)": 167.6, "CCSD(T)": 165.4, "ωB97M-V in C-PCM": 174.9}, {"member": "HF", "ωB97M-V": 69.7, "PBE0-D3(BJ)": 78.1, "r²SCAN-D4": 65.5, "LC-ωPBE-D3(BJ)": 87.9, "CCSD(T)": 84.6, "ωB97M-V in C-PCM": 81.4}, {"member": "F⁻", "ωB97M-V": 46.7, "PBE0-D3(BJ)": 58.1, "r²SCAN-D4": 47.1, "LC-ωPBE-D3(BJ)": 72.6, "CCSD(T)": 56.4, "ωB97M-V in C-PCM": 42.1}, {"member": "HF₂⁻", "ωB97M-V": 63.3, "PBE0-D3(BJ)": 74.6, "r²SCAN-D4": 61.3, "LC-ωPBE-D3(BJ)": 94.0, "CCSD(T)": 85.3, "ωB97M-V in C-PCM": 70.3}, {"member": "two HF", "ωB97M-V": 89.6, "PBE0-D3(BJ)": 92.9, "r²SCAN-D4": 83.2, "LC-ωPBE-D3(BJ)": 107.8, "CCSD(T)": 104.1, "ωB97M-V in C-PCM": 106.0}, {"member": "H₂F₃⁻", "ωB97M-V": 60.6, "PBE0-D3(BJ)": 72.1, "r²SCAN-D4": 58.7, "LC-ωPBE-D3(BJ)": 86.4, "CCSD(T)": 73.0, "ωB97M-V in C-PCM": 69.2}, {"member": "HF with H₃O⁺", "ωB97M-V": 107.1, "PBE0-D3(BJ)": 114.3, "r²SCAN-D4": 107.7, "LC-ωPBE-D3(BJ)": 125.5, "CCSD(T)": 119.3, "ωB97M-V in C-PCM": 141.4}, {"member": "F⁻ with NH₄⁺", "ωB97M-V": 59.6, "PBE0-D3(BJ)": 73.1, "r²SCAN-D4": 63.8, "LC-ωPBE-D3(BJ)": 87.7, "CCSD(T)": 72.0, "ωB97M-V in C-PCM": 54.1}, {"member": "HF₂⁻ with NH₄⁺", "ωB97M-V": 62.5, "PBE0-D3(BJ)": 74.2, "r²SCAN-D4": 63.2, "LC-ωPBE-D3(BJ)": 85.4, "ωB97M-V in C-PCM": 69.3}, {"member": "HF with HCl", "ωB97M-V": 104.9, "PBE0-D3(BJ)": 111.5, "r²SCAN-D4": 104.4, "LC-ωPBE-D3(BJ)": 123.1, "CCSD(T)": 112.8, "ωB97M-V in C-PCM": 129.6}, {"member": "HF with acetic acid", "ωB97M-V": 73.0, "PBE0-D3(BJ)": 79.5, "r²SCAN-D4": 69.9, "LC-ωPBE-D3(BJ)": 90.2, "ωB97M-V in C-PCM": 92.9}, {"member": "water, helped by HF", "ωB97M-V": 95.5, "PBE0-D3(BJ)": 95.4, "r²SCAN-D4": 89.5, "LC-ωPBE-D3(BJ)": 109.9, "CCSD(T)": 111.1, "ωB97M-V in C-PCM": 113.5}, {"member": "water, helped by F⁻", "ωB97M-V": 70.4, "PBE0-D3(BJ)": 70.2, "r²SCAN-D4": 64.1, "LC-ωPBE-D3(BJ)": 92.0, "CCSD(T)": 86.7, "ωB97M-V in C-PCM": 59.4}, {"member": "H₃PO₄", "ωB97M-V": 96.8, "PBE0-D3(BJ)": 87.8, "r²SCAN-D4": 84.1, "LC-ωPBE-D3(BJ)": 103.0, "ωB97M-V in C-PCM": 103.1}, {"member": "water, helped by H₃PO₄", "ωB97M-V": 85.2, "PBE0-D3(BJ)": 84.8, "r²SCAN-D4": 80.8, "LC-ωPBE-D3(BJ)": 98.8, "ωB97M-V in C-PCM": 89.8}, {"member": "HCl", "ωB97M-V": 112.8, "PBE0-D3(BJ)": 119.8, "r²SCAN-D4": 115.9, "LC-ωPBE-D3(BJ)": 125.2, "CCSD(T)": 124.8, "ωB97M-V in C-PCM": 123.6}, {"member": "NH₃", "ωB97M-V": 90.9, "PBE0-D3(BJ)": 92.5, "r²SCAN-D4": 87.0, "LC-ωPBE-D3(BJ)": 103.3, "CCSD(T)": 107.1, "ωB97M-V in C-PCM": 97.1}, {"member": "water, helped by NH₃", "ωB97M-V": 33.5, "PBE0-D3(BJ)": 29.1, "r²SCAN-D4": 26.7, "LC-ωPBE-D3(BJ)": 39.6, "CCSD(T)": 47.6, "ωB97M-V in C-PCM": 38.9}, {"member": "water, helped by ethylenediamine", "ωB97M-V": 31.6, "PBE0-D3(BJ)": 25.0, "r²SCAN-D4": 22.2, "LC-ωPBE-D3(BJ)": 28.2, "ωB97M-V in C-PCM": 32.4}, {"member": "OH⁻ with N(CH₃)₄⁺", "ωB97M-V": 20.6, "PBE0-D3(BJ)": 21.3, "r²SCAN-D4": 19.3, "LC-ωPBE-D3(BJ)": 19.3, "ωB97M-V in C-PCM": 22.3}, {"member": "HO₂⁻, keeping its O–O bond", "ωB97M-V": 31.7, "PBE0-D3(BJ)": 38.8, "r²SCAN-D4": 30.9, "CCSD(T)": 39.4, "ωB97M-V in C-PCM": 34.7}, {"member": "H₂O₂, as an oxidant", "ωB97M-V": 64.1, "PBE0-D3(BJ)": 53.1, "r²SCAN-D4": 26.1, "LC-ωPBE-D3(BJ)": 79.6, "CCSD(T)": 70.3, "ωB97M-V in C-PCM": 75.2}, {"member": "HO₂⁻, as an oxidant", "ωB97M-V": 31.6, "PBE0-D3(BJ)": 40.7, "r²SCAN-D4": 32.9, "LC-ωPBE-D3(BJ)": 38.9, "CCSD(T)": 41.0, "ωB97M-V in C-PCM": 31.5}, {"member": "peracetic acid, as an oxidant", "ωB97M-V": 58.2, "PBE0-D3(BJ)": 45.7, "r²SCAN-D4": 28.0, "LC-ωPBE-D3(BJ)": 74.0, "CCSD(T)": 60.0, "ωB97M-V in C-PCM": 72.2}, {"member": "H₂O₂ with H₃O⁺, as an oxidant", "ωB97M-V": 90.2, "PBE0-D3(BJ)": 77.6, "r²SCAN-D4": 48.5, "LC-ωPBE-D3(BJ)": 102.5, "ωB97M-V in C-PCM": 113.4}, {"member": "H₂O₂ with HF, as an oxidant", "ωB97M-V": 69.0, "PBE0-D3(BJ)": 55.4, "r²SCAN-D4": 28.2, "LC-ωPBE-D3(BJ)": 83.8, "ωB97M-V in C-PCM": 79.8}, {"member": "H₂O₂ with F⁻, as an oxidant", "ωB97M-V": 54.4, "PBE0-D3(BJ)": 40.2, "r²SCAN-D4": 31.1, "LC-ωPBE-D3(BJ)": 76.6, "CCSD(T)": 53.0, "ωB97M-V in C-PCM": 47.1}, {"member": "H₂O₂ with NH₃, as an oxidant", "ωB97M-V": 21.7, "PBE0-D3(BJ)": 24.7, "r²SCAN-D4": 20.7, "LC-ωPBE-D3(BJ)": 41.9, "ωB97M-V in C-PCM": 28.1}, {"member": "H₂O₂ with HCl, as an oxidant", "ωB97M-V": 77.0, "PBE0-D3(BJ)": 70.5, "r²SCAN-D4": 42.3, "LC-ωPBE-D3(BJ)": 92.7, "ωB97M-V in C-PCM": 88.0}, {"member": "peracetic acid with HF, as an oxidant", "ωB97M-V": 58.0, "PBE0-D3(BJ)": 49.6, "r²SCAN-D4": 29.4, "LC-ωPBE-D3(BJ)": 71.5, "ωB97M-V in C-PCM": 68.4}, {"member": "H₂SO₅, as an oxidant", "ωB97M-V": 76.3, "PBE0-D3(BJ)": 67.7, "LC-ωPBE-D3(BJ)": 89.6, "ωB97M-V in C-PCM": 95.3}, {"member": "HOCl, as an oxidant", "ωB97M-V": 63.3, "PBE0-D3(BJ)": 48.4, "r²SCAN-D4": 24.2, "LC-ωPBE-D3(BJ)": 80.7, "CCSD(T)": 68.0, "ωB97M-V in C-PCM": 77.6}, {"member": "ClO⁻, as an oxidant", "ωB97M-V": 35.7, "PBE0-D3(BJ)": 39.4, "r²SCAN-D4": 35.1, "CCSD(T)": 41.0, "ωB97M-V in C-PCM": 32.2}, {"member": "Cl₂, as an oxidant", "ωB97M-V": 64.7, "CCSD(T)": 81.1, "ωB97M-V in C-PCM": 77.6}, {"member": "Br₂, as an oxidant", "ωB97M-V": 76.9, "PBE0-D3(BJ)": 72.7, "r²SCAN-D4": 63.5, "LC-ωPBE-D3(BJ)": 80.3, "ωB97M-V in C-PCM": 77.9}]}, {"quantity": "the free energy of the whole reaction with the neutral reagent, between separate molecules with no explicit water at 25 °C, in kJ/mol", "methods_and_checks": ["Each cluster is a free molecule, whose name gives the bond that breaks after a dash, or as atoms 1 and 2 of its SMILES, and one step's rate isn't a film's etch rate. The functionals' values are def2-TZVPD single points by PySCF 2.15.1, in SMD water unless another continuum is named, on B3LYP-D4's structures, which a learned potential proposed, and with B3LYP-D4's vibrations. Any CCSD(T) is Psi4 1.11's DLPNO, with MP2's correction to the basis limit and ωB97M-V's solvation. The separate reactants are the cluster alone, and the etchant with its waters, each at 1 mol/L but for water, which is pure.", "Against eight measured equilibria, ωB97M-V's net reactions are 28 kJ/mol (109%) too favourable for the four in which HF replaces a borate's OH, and 6 (47%) off on average for the rest.", {"for": ["HF"], "about": "Against the NBS tables (Wagman et al., J. Phys. Chem. Ref. Data 11, Suppl. 2, 1982), ωB97M-V in SMD hydrates a lone HF 14 kJ/mol (43%) too weakly, and a water 4 kJ/mol (16%) too strongly, which by itself makes the side with HF too high."}], "members": [{"member": "water", "ωB97M-V": -133.8, "PBE0-D3(BJ)": -112.8, "r²SCAN-D4": -127.5, "LC-ωPBE-D3(BJ)": -120.1, "CCSD(T)": -129.5, "ωB97M-V in C-PCM": -138.4}, {"member": "HF", "ωB97M-V": -158.3, "PBE0-D3(BJ)": -135.7, "r²SCAN-D4": -154.2, "LC-ωPBE-D3(BJ)": -142.3, "CCSD(T)": -155.2, "ωB97M-V in C-PCM": -159.9}, {"member": "H₃PO₄", "ωB97M-V": -117.2, "PBE0-D3(BJ)": -96.9, "r²SCAN-D4": -109.8, "LC-ωPBE-D3(BJ)": -105.8, "CCSD(T)": -115.2, "ωB97M-V in C-PCM": -120.0}, {"member": "HCl", "ωB97M-V": -115.8, "PBE0-D3(BJ)": -100.0, "r²SCAN-D4": -110.3, "LC-ωPBE-D3(BJ)": -102.3, "CCSD(T)": -111.7, "ωB97M-V in C-PCM": -114.1}, {"member": "NH₃", "ωB97M-V": -93.8, "PBE0-D3(BJ)": -76.0, "r²SCAN-D4": -85.7, "LC-ωPBE-D3(BJ)": -84.1, "CCSD(T)": -89.4, "ωB97M-V in C-PCM": -92.3}, {"member": "H₂O₂, as an oxidant", "ωB97M-V": -549.8, "PBE0-D3(BJ)": -523.6, "r²SCAN-D4": -539.0, "LC-ωPBE-D3(BJ)": -538.9, "CCSD(T)": -560.7, "ωB97M-V in C-PCM": -552.3}, {"member": "peracetic acid, as an oxidant", "ωB97M-V": -553.1, "PBE0-D3(BJ)": -524.6, "r²SCAN-D4": -532.9, "LC-ωPBE-D3(BJ)": -543.3, "CCSD(T)": -561.4, "ωB97M-V in C-PCM": -553.8}, {"member": "H₂SO₅, as an oxidant", "ωB97M-V": -572.0, "PBE0-D3(BJ)": -545.6, "r²SCAN-D4": -553.6, "LC-ωPBE-D3(BJ)": -564.6, "CCSD(T)": -580.6, "ωB97M-V in C-PCM": -573.6}, {"member": "HOCl, as an oxidant", "ωB97M-V": -464.9, "PBE0-D3(BJ)": -440.1, "r²SCAN-D4": -457.3, "LC-ωPBE-D3(BJ)": -458.1, "CCSD(T)": -470.2, "ωB97M-V in C-PCM": -470.3}, {"member": "Cl₂, as an oxidant", "ωB97M-V": -387.3, "PBE0-D3(BJ)": -370.2, "r²SCAN-D4": -383.3, "LC-ωPBE-D3(BJ)": -382.2, "CCSD(T)": -385.8, "ωB97M-V in C-PCM": -385.2}, {"member": "Br₂, as an oxidant", "ωB97M-V": -298.1, "PBE0-D3(BJ)": -283.1, "r²SCAN-D4": -293.1, "LC-ωPBE-D3(BJ)": -293.8, "CCSD(T)": -293.4, "ωB97M-V in C-PCM": -296.0}], "agreement": {"margin": 4.0, "all methods": {"on_each_member's_sign": {"agree": 11, "disagree": 0}, "on_each_pair's_order": {"agree": 53, "disagree": 1, "too_close_to_tell": 1}}, "PBE0-D3(BJ) against ωB97M-V": {"on_each_member's_sign": {"agree": 11, "disagree": 0}, "on_each_pair's_order": {"agree": 53, "disagree": 0, "too_close_to_tell": 2}, "mean_difference": 21.4, "mean_absolute_difference_as_percent_of_the_mean_size": 6.8, "mean_absolute_difference_in_changes_between_members_as_percent_of_their_mean_size": 2.4}, "r²SCAN-D4 against ωB97M-V": {"on_each_member's_sign": {"agree": 11, "disagree": 0}, "on_each_pair's_order": {"agree": 53, "disagree": 0, "too_close_to_tell": 2}, "mean_difference": 8.85, "mean_absolute_difference_as_percent_of_the_mean_size": 2.8, "mean_absolute_difference_in_changes_between_members_as_percent_of_their_mean_size": 2.6}, "LC-ωPBE-D3(BJ) against ωB97M-V": {"on_each_member's_sign": {"agree": 11, "disagree": 0}, "on_each_pair's_order": {"agree": 53, "disagree": 0, "too_close_to_tell": 2}, "mean_difference": 9.87, "mean_absolute_difference_as_percent_of_the_mean_size": 3.2, "mean_absolute_difference_in_changes_between_members_as_percent_of_their_mean_size": 1.9}, "CCSD(T) against ωB97M-V": {"on_each_member's_sign": {"agree": 11, "disagree": 0}, "on_each_pair's_order": {"agree": 53, "disagree": 0, "too_close_to_tell": 2}, "mean_difference": -0.818, "mean_absolute_difference_as_percent_of_the_mean_size": 1.7, "mean_absolute_difference_in_changes_between_members_as_percent_of_their_mean_size": 3.0}, "ωB97M-V in C-PCM against ωB97M-V": {"on_each_member's_sign": {"agree": 11, "disagree": 0}, "on_each_pair's_order": {"agree": 53, "disagree": 0, "too_close_to_tell": 2}, "mean_difference": -1.07, "mean_absolute_difference_as_percent_of_the_mean_size": 0.8, "mean_absolute_difference_in_changes_between_members_as_percent_of_their_mean_size": 1.4}}}]}